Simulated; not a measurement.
{"formula": "Ca2Mg2In2N", "space_group": "I4_1/amd", "property": "surface energy and work function", "of": {"face": "(0 0 1)", "terminations": ["Mg, with In at 0.17 Å beneath it as cut", "Ca2N, with Mg at 2.11 Å beneath it as cut"]}, "method": {"name": "r²SCAN on a slab", "program": "dft", "known_error": "In our r²SCAN tests, work functions were 0.2 eV too low on average and up to 0.7 (37 faces of 16 crystals), and five elements' mean surface energies within 21% of measurement; compounds' are untested."}, "notes": ["The surface stress is rough: in our test on one face of a metal, it went from 0.8 to 1.9 N/m with the mesh and the thickness.", "The cut breaks 16.8 Ca–In (3.32 to 3.36 Å) and 4.2 Mg–N (2.11 Å) bonds per nm², for the two new faces together.", "The slab's two sides differ, so its energy and stress are their means, and any pair of numbers is in the order of the terminations.", "The slab is bare and stoichiometric. A learned potential (PET-OMat) chose its cut and starting positions, from which r²SCAN relaxed it, with its middle held. A reconstruction may have been missed, and no other thickness was tried."], "structure": {"origin_choice": 2, "cell": {"a": 4.876, "c": 25.252}, "sites": [["Ca", "8e", 0, 0.25, 0.1263], ["Mg", "8e", 0, 0.25, 0.7916], ["In", "8e", 0, 0.25, 0.2846], ["N", "4a", 0, 0.75, 0.125]], "relaxed_in": "r²SCAN", "starting_structure": "a calculated one, made by putting other elements into a structure from the Materials Project or the Crystallography Open Database and relaxing it with the learned potential PET-OMat", "slab": {"atoms": 14, "thickness_A": 12.6, "surface_cell": {"a": 4.88, "b": 4.88, "gamma": 90.0}}}, "values": {"mean_surface_energy_J_per_m2": 1.0, "work_function_eV": [3.88, 2.43], "mean_tensile_surface_stress_averaged_over_directions_N_per_m": 1.2, "outer_atoms_move_out_from_slab_middle_A": [{"Mg": -0.14}, {"Ca": -0.01, "N": -0.14}]}, "ground_state": {"method": "r²SCAN", "program": "dft", "energy_above_hull_meV_per_atom": 42, "magnetic_order": "none"}, "run_times": {"this_property": ["The learned potential PET-OMat, first guess at the structure, which DFT may not use (14 atoms): 9 s on 4 vCPUs (AMD EPYC).", "The learned potential PET-OMat, screening and relaxations of candidate slabs, 4 runs: from 32 s (at most 112 atoms, 1 face) to 4.1 min (at most 112 atoms, 13 faces) on 16 vCPUs (AMD EPYC), summing to 6.8 min.", "r²SCAN relaxation in a fixed cell, 3 runs (cell with vacuum): from 14 s (14 atoms, 64 k-points, 5 steps) to 2.5 min (70 atoms, 16 k-points, 5 steps) on 16 vCPUs, summing to 5.0 min.", "r²SCAN single point, 6 runs: from 26 s (14 atoms, 144 k-points, cell with vacuum) to 97 s (70 atoms, 36 k-points, cell with vacuum) on 16 vCPUs, summing to 5.5 min.", "Together these used 4.6 vCPU-hours.", "These runs were for 3 cuts of its faces together."]}}